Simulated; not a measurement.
{"formula": "CoRh3", "space_group": "Pm-3m", "property": "relaxed structure and formation energy", "method": {"name": "r²SCAN", "program": "dft", "known_error": "On magnetic metals in our tests, it missed measured formation enthalpies by 0.08 eV per atom and volumes by 2% on average. Its competing phases and elements may have used any of our builds. Put on one zero, their energies agreed within 0.13 meV per atom in nine of ten, but about one magnetic run in fifty ended in another state."}, "notes": ["A learned potential took the relaxation's first steps, and DFT finished it. No distortion of lower symmetry was looked for, except any that an order of spins or orbitals brings, so the crystal may be unstable against one.", "The hull is built from a list of measured and predicted phases of these elements, in the same method. Most of those were relaxed by a learned potential and then loosely by DFT, which in a few left the potential's cell as it was.", "In our tests the cohesive energies of 22 transition metals missed by 0.4 eV per atom on average, and a compound carries its elements' errors in proportion.", "The states at the Fermi level are averaged over about 0.1 eV.", "The formation energy is relative to ferromagnetic fcc Co (lower in r²SCAN than its usual form) and fcc Rh.", "The relaxed crystal is itself among the listed phases, one from the Materials Project.", "r²SCAN puts the magnetic metals Cr, Fe and Co too low in energy beside many of their compounds, so one that has been made can seem unstable, most of all where that element is among its competing phases. In our tests, the formation energies of CoSb, Co₂P, Zr₂Co, HfCo₂, FeGe, FeSi and Cr₃Si lay about 0.1 to 0.2 eV per atom above measured ones, but those of Pt's alloys with Cr or Fe (CrPt₃, FePt, FePt₃ and Fe₃Pt) lay about as far below.", "r²SCAN can give a metal moments that are too large, or that the real one lacks, and can choose the wrong order."], "values": {"formation_energy_eV_per_atom": 0.021, "energy_above_hull_meV_per_atom": 35, "cohesive_energy_eV_per_atom": 5.24, "band_gap_eV": 0.0, "states_at_fermi_level_per_eV_per_atom": 0.98, "unenhanced_sommerfeld_coefficient_mJ_per_K2_per_mol_of_atoms": 2.31, "density_g_per_cm3": 11.49, "volume_Å3_per_atom": 13.28, "magnetic_order": "ferromagnetic", "kind_of_order_is_decided_in_this_method": true, "net_moment_μB_per_formula_unit": 3.76, "dimensions_of_bonding": 3, "is_polar": false, "nearest_neighbours_Å": {"Co–Rh": 2.66}, "neighbours": {"Co": "12 Rh at 2.66 Å [cuboctahedron]", "Rh": "4 Co at 2.66 Å and 8 Rh at 2.66 Å [cuboctahedron]"}, "shortest_distances_of_other_pairs_Å": {"Co–Co": 3.76}, "lowest_mixture_of_other_formulas": [{"formula": "Rh", "share_of_atoms": 0.536}, {"formula": "Co7Rh6", "space_group": "R-3m", "share_of_atoms": 0.464, "formation_energy_eV_per_atom": -0.029, "structure_is_from": "our own calculations"}], "energy_above_that_mixture_meV_per_atom": 35}, "structure": {"cell": {"a": 3.759}, "sites": [["Co", "1a", 0, 0, 0], ["Rh", "3c", 0, 0.5, 0.5]], "relaxed_in": "r²SCAN", "before_relaxation": {"source": "a calculated one from the Open Quantum Materials Database", "space_group": "Pm-3m", "cell": {"a": 3.783}, "sites": [["Co", "1a", 0, 0, 0], ["Rh", "3c", 0, 0.5, 0.5]]}}, "notes_on_the_results": {"notes": ["Another structure of this formula, one built by analogy with a form of FeRh₃, in space group P6_3/mmc, lies 19 meV per atom below the crystal. That structure has a formation energy of 0.003 eV per atom and 13.2 Å³ per atom, and is listed with 8 atoms in its primitive cell. On its own mesh of k-points, that structure's gap is zero in r²SCAN."]}, "run_times": {"relaxation_and_ground_state": ["The learned potential PET-OMat, first guess at the structure, which DFT may not use (4 atoms): 9 s on 4 vCPUs (AMD EPYC).", "r²SCAN single point, 9 runs: from 2 s (4 atoms, 864 k-points, light settings) to 19 s (8 atoms, 800 k-points, spin-polarised) on 4 vCPUs (AMD EPYC), summing to 74 s.", "r²SCAN single point, 2 runs (16 atoms, spin-polarised): 16 s (256 k-points, light settings) and 23 s (400 k-points) on 16 vCPUs (AMD EPYC).", "r²SCAN relaxation (4 atoms, 686 k-points, spin-polarised, 4 steps): 5 s on 4 vCPUs (AMD EPYC).", "r²SCAN relaxation, 3 runs (spin-polarised, 5 steps): from 10 s (8 atoms, 350 k-points) to 25 s (16 atoms, 196 k-points) on 16 vCPUs (AMD EPYC), summing to 47 s.", "r²SCAN single point with band energies (4 atoms, 4,000 k-points, bands at 146 k-points, spin-polarised): 17 s on 4 vCPUs (AMD EPYC).", "Together these used 30 vCPU-minutes."]}}